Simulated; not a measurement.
{"formula": "Fe2Ga2S5", "space_group": "P6_3/mmc", "property": "electric field gradients and quadrupole couplings", "method": {"name": "r²SCAN+rVV10", "program": "dft", "known_error": "In our tests on 74 crystals, none a known magnet or with a U, 83 quadrupole couplings lay typically 10% from the measured ones, but small ones can be far off, and in four salts with nearly degenerate d orbitals Fe's Mössbauer splittings were mostly 1.6 to 3 times too large."}, "notes": ["The gradients are for atoms at rest. Vzz is the tensor's principal value of largest size. A coupling is the size of eQVzz/h, for the isotope's tabulated quadrupole moment Q (Stone, IAEA, INDC(NDS)-0833, 2021). A site's number counts its element's sites in the structure's order.", "The gradients are those of the magnetic state, whose order, uneven filling of the orbitals or slight distortion can give a site a gradient or an asymmetry that the structure's symmetry forbids. Where it makes a site's atoms differ, the largest is given. An NQR line leaves out the hyperfine field of that order, which would split it.", "The remaining notes are on the crystal's structure and ground state.", "Without a U, r²SCAN+rVV10 can turn an insulating sulfide or selenide with moments into a metal, as r²SCAN did GaV₄S₈ in our tests, though most such metals had no gap in HSE06 either.", "r²SCAN+rVV10 can give a metal moments that are too large, or that the real one lacks, and can choose the wrong order."], "caution": "Some of these results are doubtful; see the notes after them.", "values": {"sites": {"Fe": {"Vzz_1e21_V_per_m2": -3.97, "asymmetry": 0.82}, "Ga": {"Vzz_1e21_V_per_m2": -6.31, "asymmetry": 0.02, "Vzz_axis": "along c (towards a neighbouring S)", "isotope": "69Ga", "quadrupole_coupling_size_MHz": 26.1, "highest_NQR_line_MHz": 13.0}, "S1": {"Vzz_1e21_V_per_m2": -2.36, "asymmetry": 0.34, "isotope": "33S", "quadrupole_coupling_size_MHz": 3.96, "highest_NQR_line_MHz": 2.02}, "S2": {"Vzz_1e21_V_per_m2": -7.69, "asymmetry": 0.13, "isotope": "33S", "quadrupole_coupling_size_MHz": 12.9, "highest_NQR_line_MHz": 6.47}, "S3": {"Vzz_1e21_V_per_m2": 11.2, "asymmetry": 0.09, "isotope": "33S", "quadrupole_coupling_size_MHz": 18.9, "highest_NQR_line_MHz": 9.44}}}, "structure": {"cell": {"a": 3.638, "c": 29.57}, "sites": [["Fe", "4e", 0, 0, 0.2063], ["Ga", "4f", "1/3", "2/3", 0.5881], ["S", "2c", "1/3", "2/3", 0.25], ["S", "4f", "1/3", "2/3", 0.0537], ["S", "4f", "1/3", "2/3", 0.6624]], "relaxed_in": "r²SCAN+rVV10", "starting_structure": "a calculated one from the Materials Project"}, "ground_state": {"method": "r²SCAN+rVV10", "program": "dft", "energy_above_hull_meV_per_atom": 41, "magnetic_order": "antiferromagnetic", "kind_of_order_is_decided_in_this_method": false}, "notes_on_the_results": {"notes": ["Among the atoms of Ga, Vzz lies along 2 different directions.", "By Löwdin's projections, Ga's p orbital along the axis of Vzz holds 0.59 electrons, and the two across it 0.54 each on average. These counts move charge from anions to cations, so they compare only between sites with like neighbours, and to about 0.03 electron. In our tests an imbalance of under 0.2 electron followed the gradient poorly.", "At Fe, S1, S2 and S3, a coarser mesh of k-points may change the gradient by up to a quarter, or by 0.04 × 10²¹ V/m² where it is small.", "Where the asymmetry is near 1, Vzz's sign and axis say little.", "The remaining notes are on the crystal's structure and ground state.", "The magnetic order is undecided, since the states that were compared may fill their orbitals differently.", "In its magnetic order, a distortion strains the crystal by up to 0.9% and shifts atoms by up to 0.10 Å, which is averaged out in the structure that is given."]}, "run_times": {"this_property": ["r²SCAN+rVV10 single point with electric field gradients, 2 runs (36 atoms, spin-polarised): 70 s (80 k-points) and 1.7 min (140 k-points) on 16 vCPUs (AMD EPYC).", "r²SCAN+rVV10 single point (36 atoms, 132 k-points, spin-polarised): 2.2 min on 16 vCPUs (AMD EPYC).", "Together these used 80 vCPU-minutes."]}}